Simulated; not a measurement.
{"formula": "AlH5", "space_group": "P2/m", "property": "relaxed structure and formation energy", "method": {"name": "r²SCAN+rVV10", "program": "dft", "known_error": "On layered crystals in our tests, it missed measured formation enthalpies by 0.08 eV per atom and volumes by 1.9% on average. Its competing phases and elements may have used any of our builds. Put on one zero, their energies agreed within 0.13 meV per atom in nine of ten, but about one magnetic run in fifty ended in another state."}, "notes": ["A learned potential took the relaxation's first steps, and DFT finished it. No distortion of lower symmetry was looked for, except any that an order of spins or orbitals brings, so the crystal may be unstable against one.", "The hull is built from a list of measured and predicted phases of these elements, in the same method. Most of those were relaxed by a learned potential and then loosely by DFT, which in a few left the potential's cell as it was.", "The formation energy leaves out zero-point energy, which matters with so much hydrogen.", "A label such as H1 counts that element's sites, in the structure's order.", "The formation energy is relative to fcc Al and H₂ molecules.", "Our list of phases has no other structure of this formula, so none was compared.", "The gap in r²SCAN+rVV10 is typically 20 to 30% too narrow, by our tests."], "values": {"formation_energy_eV_per_atom": -0.019, "energy_above_hull_meV_per_atom": 35, "cohesive_energy_eV_per_atom": 2.59, "band_gap_eV": 2.78, "gap_is_direct": false, "least_direct_gap_eV": 2.83, "density_g_per_cm3": 0.95, "volume_Å3_per_atom": 9.31, "magnetic_order": "none", "dimensions_of_bonding": 2, "is_polar": false, "nearest_neighbours_Å": {"H–H": 0.74, "Al–H": 1.69}, "neighbours": {"Al": "6 H (2 at 1.69 and 4 at 1.74 Å) [AlH₆ octahedron, angles 83 to 97°]", "H1": "2 Al at 1.69 Å (180° apart)", "H2": "2 Al at 1.74 Å (97° apart)", "H3": "1 H at 0.74 Å"}, "shortest_distances_of_other_pairs_Å": {"Al–Al": 2.61}, "lowest_mixture_of_other_formulas": [{"formula": "AlH3", "space_group": "R-3c", "share_of_atoms": 0.667, "formation_energy_eV_per_atom": -0.079, "structure_is_from": "the Materials Project"}, {"formula": "H2", "space_group": "I4/mmm", "share_of_atoms": 0.333, "formation_energy_eV_per_atom": -0.004, "structure_is_from": "the Materials Project"}], "energy_above_that_mixture_meV_per_atom": 35}, "structure": {"cell": {"a": 2.612, "b": 3.386, "c": 6.322, "beta": 91.63}, "sites": [["Al", "1a", 0, 0, 0], ["H", "1b", 0, 0.5, 0], ["H", "2m", 0.4875, 0, 0.8176], ["H", "2n", 0.1075, 0.5, 0.5399]], "relaxed_in": "r²SCAN+rVV10", "before_relaxation": {"source": "a calculated one from the Alexandria database", "space_group": "P2/m", "cell": {"a": 2.594, "b": 3.394, "c": 5.798, "beta": 92.24}, "sites": [["Al", "1a", 0, 0, 0], ["H", "1b", 0, 0.5, 0], ["H", "2m", 0.4828, 0, 0.7984], ["H", "2n", 0.1211, 0.5, 0.5375]]}}, "notes_on_the_results": {"notes": ["Through its 6 H, Al shares edges with 2 Al, and corners with 2 Al (Al–H–Al 180°).", "The strongest bonds, judged by their lengths, form layers and separate H₂ groups, and the shortest contact between those is H–H at 2.13 Å. That joins two of one kind of part, and not parts of different kinds.", "The relaxed crystal is itself among the listed phases, one from Alexandria.", "No moments survive from a start with parallel spins.", "The band gap is indirect, from Γ to the zone-boundary point k = (0.5, 0.5, 0). The least direct gap lies at the zone-boundary point k = (0.5, 0.5, 0). Here k is in the reciprocal axes of the conventional cell."]}, "run_times": {"relaxation_and_ground_state": ["The learned potential PET-MAD, first guess at the structure, which DFT may not use (6 atoms): 9 s on 4 vCPUs (Intel Xeon).", "r²SCAN+rVV10 single point (6 atoms, 160 k-points, spin-polarised): 9 s on 4 vCPUs (Intel Xeon).", "r²SCAN+rVV10 relaxation (6 atoms, 160 k-points, 10 steps): 10 s on 4 vCPUs (Intel Xeon).", "r²SCAN+rVV10 relaxation (6 atoms, 648 k-points, 2 steps): 6 s on 16 vCPUs (Intel Xeon).", "r²SCAN+rVV10 single point with band energies, 2 runs (6 atoms, 160 k-points): 5 s (bands at 20 k-points) and 6 s (bands at 292 k-points) on 4 vCPUs (Intel Xeon).", "Together these used 4.2 vCPU-minutes."]}}